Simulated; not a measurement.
{"formula": "BaRh2Ge2", "space_group": "Fddd", "property": "relaxed structure and formation energy", "method": {"name": "r²SCAN", "program": "dft", "known_error": "On alloys and other crystals with few anions or none in our tests, it missed measured formation enthalpies by 0.05 eV per atom and volumes by 1.5% on average. Its competing phases and elements may have used any of our builds. Put on one zero, their energies agreed within 0.13 meV per atom in nine of ten, but about one magnetic run in fifty ended in another state."}, "notes": ["A learned potential took the relaxation's first steps, and DFT finished it. No distortion of lower symmetry was looked for, except any that an order of spins or orbitals brings, so the crystal may be unstable against one.", "The hull is built from a list of measured and predicted phases of these elements, in the same method. Most of those were relaxed by a learned potential and then loosely by DFT, which in a few left the potential's cell as it was.", "In our tests the cohesive energies of 22 transition metals missed by 0.4 eV per atom on average, and a compound carries its elements' errors in proportion.", "The states at the Fermi level are averaged over about 0.1 eV.", "The formation energy is relative to bcc Ba, fcc Rh and diamond Ge."], "values": {"formation_energy_eV_per_atom": -0.774, "energy_above_hull_meV_per_atom": 51, "cohesive_energy_eV_per_atom": 4.91, "band_gap_eV": 0.0, "states_at_fermi_level_per_eV_per_atom": 0.56, "unenhanced_sommerfeld_coefficient_mJ_per_K2_per_mol_of_atoms": 1.31, "density_g_per_cm3": 7.43, "volume_Å3_per_atom": 21.84, "magnetic_order": "none", "dimensions_of_bonding": 3, "is_polar": false, "nearest_neighbours_Å": {"Rh–Ge": 2.42, "Ba–Ge": 3.45}, "neighbours": {"Ba": "10 Ge (2 at 3.45, 4 at 3.58 and 4 at 3.81 Å) and 8 Rh (4 at 3.53 and 4 at 3.61 Å)", "Rh": "4 Ge (2 at 2.42 and 2 at 2.44 Å), 3 Rh (1 at 2.98 and 2 at 3.15 Å) and 4 Ba (2 at 3.53 and 2 at 3.61 Å)", "Ge": "4 Rh (2 at 2.42 and 2 at 2.44 Å), 5 Ba (1 at 3.45, 2 at 3.58 and 2 at 3.81 Å) and 4 Ge (2 at 3.63 and 2 at 3.69 Å)"}, "lowest_mixture_of_other_formulas": [{"formula": "Ba2Rh5Ge4", "space_group": "Fmmm", "share_of_atoms": 0.44, "formation_energy_eV_per_atom": -0.721, "structure_is_from": "Alexandria"}, {"formula": "Ba2Rh4Ge5", "space_group": "Cmcm", "share_of_atoms": 0.44, "formation_energy_eV_per_atom": -0.712, "structure_is_by_analogy": true}, {"formula": "BaRhGe", "space_group": "P4/nmm", "share_of_atoms": 0.12, "formation_energy_eV_per_atom": -0.769, "structure_is_from": "OQMD"}], "energy_above_that_mixture_meV_per_atom": -51}, "structure": {"origin_choice": 2, "cell": {"a": 6.578, "b": 10.754, "c": 12.347}, "sites": [["Ba", "8a", 0.125, 0.125, 0.125], ["Rh", "16g", 0.125, 0.125, 0.5043], ["Ge", "16f", 0.125, 0.4459, 0.125]], "relaxed_in": "r²SCAN", "before_relaxation": {"source": "a calculated one from the Alexandria database", "space_group": "Fddd", "origin_choice": 2, "cell": {"a": 6.544, "b": 10.81, "c": 12.608}, "sites": [["Ba", "8a", 0.125, 0.125, 0.125], ["Rh", "16g", 0.125, 0.125, 0.5057], ["Ge", "16f", 0.125, 0.4447, 0.125]]}}, "notes_on_the_results": {"notes": ["The crystal lies 51 meV per atom above another structure of this formula, one from the Materials Project in space group I4/mmm. That structure has a formation energy of −0.824 eV per atom and 21.4 Å³ per atom, and is listed with 5 atoms in its primitive cell. On its own mesh of k-points, that structure's gap is zero in r²SCAN. The Materials Project or the COD lists a sample in that space group.", "No lower state came from starting with parallel or opposed spins."]}, "run_times": {"relaxation_and_ground_state": ["The learned potential PET-MAD, first guess at the structure, which DFT may not use (10 atoms): 15 s on 4 vCPUs (AMD EPYC).", "r²SCAN single point, 9 runs (10 atoms): from 12 s (192 k-points, light settings) to 48 s (189 k-points, spin-polarised, light settings) on 4 vCPUs (Intel Xeon), summing to 4.3 min.", "r²SCAN single point, 3 runs (spin-polarised, light settings): from 12 s (10 atoms, 189 k-points) to 30 s (20 atoms, 96 k-points) on 16 vCPUs (Intel Xeon), summing to 64 s.", "r²SCAN relaxation (10 atoms, 192 k-points, 7 steps): 14 s on 16 vCPUs (Intel Xeon).", "r²SCAN single point with band energies (10 atoms, 192 k-points, bands at 177 k-points): 19 s on 16 vCPUs (Intel Xeon).", "Together these used 44 vCPU-minutes."]}}